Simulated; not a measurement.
{"formula": "Ca2Mn2N3", "space_group": "C2/m", "property": "magnetocrystalline anisotropy and orbital moments", "method": {"name": "r²SCAN with spin–orbit coupling, in the projected form, by second variation, summed by tetrahedra", "program": "dft", "known_error": "On 20 ferromagnetic metals in our tests, given their measured structures and orders, it had the measured easy direction for 16 and the anisotropy constant within a factor of two for 10, but another order can reverse its sign. r²SCAN has no unique form for spins that can tilt. On 60 random magnets with small cells, in the DFT code but with smearing, older PAW data and coarser k-meshes, the spin–orbit part in its multicollinear form, which we trust less, differed from the projected form's by a median of 21%, and had the other sign for 6. In the projected form, second variation came within 10% of self-consistent runs for 56 of the 58 of those that had both."}, "notes": ["These values belong to the calculated collinear order, which may well not be the real one, and another order would have others.", "In the calculated order, spins are opposed in all of the Mn–Mn pairs at 2.68 Å and in none at 3.25 Å. The real crystal's pattern can be another.", "The anisotropy is for 0 K, and includes the dipolar energy. We haven't tested the orbital moments against measurements.", "An element's sites are numbered as they come in the structure.", "The remaining notes are on the crystal's structure and ground state.", "r²SCAN can give a metal moments that are too large, or that the real one lacks, and can choose the wrong order."], "caution": "The crystal's structure or ground state is in some doubt; see the notes after the results.", "values": {"anisotropy_constant_MJ_per_m3": 0.073, "anisotropy_energy_meV_per_magnetic_atom": 0.021, "easy_axis": "[0.42 0 1]", "hard_axis": "[3 0 −4]", "direction_is_clear_of_the_k_point_error": false, "orbital_moments_μB": {"spins along [0.42 0 1]": {"Mn": -0.01, "N2": -0.005}, "spins along b": {"Mn": 0.0, "N2": 0.001}}}, "structure": {"cell": {"a": 10.729, "b": 3.254, "c": 5.572, "beta": 106.84}, "sites": [["Ca", "4i", 0.3859, 0, 0.6851], ["Mn", "4i", 0.1511, 0, 0.8863], ["N", "2a", 0, 0, 0], ["N", "4i", 0.2837, 0, 0.2407]], "relaxed_in": "r²SCAN", "starting_structure": "a calculated one, made by putting other elements into a structure from the Materials Project or the Crystallography Open Database and relaxing it with the learned potential PET-OMat"}, "ground_state": {"method": "r²SCAN", "program": "dft", "energy_above_hull_meV_per_atom": 10, "magnetic_order": "antiferromagnetic"}, "notes_on_the_results": {"notes": ["Spin–orbit coupling is added to the collinear state by second variation. In r²SCAN the spin moments within atomic spheres are Mn ±2.85, N2 ±0.05 μB.", "The easiest direction comes out as [0.42 0 1]. Spins along b cost 0.021 meV per magnetic atom more, and along [3 0 −4], the hardest, 0.129. The barrier between the first two is K = 0.073 MJ/m³, to within about 0.241 from the k-points and how they are summed. K is too near its error, so which direction is easier isn't settled.", "In meV per magnetic atom, the energy along b less that along [0.42 0 1] is made of +0.077 from spin–orbit coupling in second variation with smearing, −0.001 from removing the smearing and −0.055 from the dipolar fields between the atoms (without a sample's shape). Half the change in each element's spin–orbit energy is Ca +0.004, Mn +0.084, N −0.010. That splits what two elements cause together equally between them, and would add up to the first part if second order were exact.", "Orbital moments are means over a site's atoms, projected on orthogonalised (Löwdin) atomic orbitals, in second variation, and positive where parallel to the atom's spin.", "The dipolar part is summed over the spin density of the run without spin–orbit coupling. It leaves out each atom's field on itself, taking an atom to be all the points that lie nearest to it. With touching spheres as the atoms, it would be −0.042 meV per magnetic atom, in place of −0.055.", "In its projected form, r²SCAN sees the spin density only along the direction that is being tested, so a tilt of the spins away from that direction has no exchange field.", "The finest k-mesh has 11,664 points. The directions' energies are summed on it by tetrahedra, which have no smearing but converge more slowly with the k-mesh. The density, the spin and orbital moments and the elements' shares have a Gaussian smearing of 0.1 eV. The PAW data and the cutoff, of 561 eV, are the defaults of the DFT code.", "The remaining notes are on the crystal's structure and ground state.", "Without a U, r²SCAN may turn an insulating nitride with moments into a metal: in our tests HSE06 opened a gap of over 0.3 eV in 12 of 40 such metals."]}, "run_times": {"this_property": ["r²SCAN single point (7 atoms, 432 k-points, spin-polarised): 67 s on 4 vCPUs (Intel Xeon).", "NumPy and SciPy, dipolar sum over the spin density: 6 s on 4 vCPUs (Intel Xeon).", "r²SCAN single point with force-theorem magnetic anisotropy, continued from the converged state, 2 runs (7 atoms, 432 k-points, spin-polarised): 13 min (3,456-point k-mesh for the non-self-consistent bands) and 34 min (11,664-point k-mesh for the non-self-consistent bands) on 4 vCPUs (Intel Xeon).", "Together these used 3.2 vCPU-hours."]}}